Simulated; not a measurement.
{"formula": "Nb2Co2Zn", "space_group": "P4/mbm", "property": "altermagnetism and spin splitting", "method": {"name": "r²SCAN", "program": "The DFT code and BoltzTraP2 26.3.1", "known_error": "Its classing of a given order agreed with a second analysis for all 137 antiferromagnets in our tests, and r²SCAN overstated the largest splitting by 40% in the one metal that we set against photoemission (Yang et al., arXiv:2405.12575)."}, "notes": ["The remaining notes are on the crystal's structure and ground state.", "r²SCAN puts the magnetic metals Cr, Fe and Co too low in energy beside many of their compounds, so one that has been made can seem unstable, most of all where that element is among its competing phases.", "r²SCAN can give a metal moments that are too large, or that the real one lacks, and can choose the wrong order."], "structure": {"cell": {"a": 6.896, "c": 3.006}, "sites": [["Nb", "4g", 0.1713, 0.6713, 0], ["Co", "4h", 0.3714, 0.8714, 0.5], ["Zn", "2b", 0, 0, 0.5]], "relaxed_in": "r²SCAN", "starting_structure": "a calculated one from the Alexandria database"}, "values": {"is_altermagnet": true, "largest_spin_moment_within_a_sphere_μB": 0.86, "wave_type": "d", "mean_splitting_in_the_top_1_eV_of_filled_states_eV": 0.056, "mean_splitting_in_the_bottom_1_eV_of_empty_states_eV": 0.089, "largest_splitting_in_those_filled_states_eV": 0.328, "largest_spin_polarisation_of_a_current_percent": 12, "is_clearly_below_other_sorts_of_order": null, "best_other_order_less_best_altermagnet_meV_per_magnetic_atom": 5.9}, "ground_state": {"method": "r²SCAN", "program": "dft", "energy_above_hull_meV_per_atom": 86, "magnetic_order": "antiferromagnetic"}, "notes_on_the_results": {"notes": ["In the calculated order, spins are parallel out to 3.01 Å, and opposed in all of the Co–Co pairs at 3.83 Å and in none at 3.92 Å. The real crystal's pattern can be another.", "It is an altermagnet, of d-wave type. No translation or inversion takes one spin's atoms to the other's, but a fourfold rotation does. So the two spins' bands are split, with a sign that changes across two surfaces through Γ. Of the orders that were searched, the best that isn't an altermagnet lies 6 meV per Co higher. That compares the best order of each sort on the structure and k-points of the search's rougher runs, and so leaves out what each gains by relaxing. An order that alternates from cell to cell is no altermagnet. For each of the 5 distinct ways to double the cell, the one that is most like this order was also run, with no atom moved from this order's own relaxed structure. The lowest of those, which alternates across the (100) planes, lies 5.9 meV per Co higher. Of the others, 2 couldn't be compared, since they turned into an altermagnet as the electrons converged. One more start in a doubled cell had only some of the spins alternate. Its cell and atoms were relaxed, after which its last run ends as an altermagnet, and isn't counted. The energy that is given for the best other order counts the lowest of the doubled cells too.", "The splittings leave out spin–orbit coupling, and are between each band and the same band of the other spin at its k-point. A mean splitting is over a mesh of 1,009 k-points that is skewed to keep off the planes where symmetry allows no splitting. The largest splitting found in the top 1 eV of the filled states is 0.33 eV, between −0.03 and +0.29 eV from the Fermi level, at a point near k = (0.35, 0.32, 0.31). Bands are paired in order of energy, which understates a splitting where they cross. By BoltzTraP2, at 300 K and with one relaxation time for both spins, a current is polarised by up to 12%, one way along [1 1 0] and the other way along [1 −1 0]. Here k is in the reciprocal axes of the conventional cell."]}, "run_times": {"this_property": ["r²SCAN single point with band energies (10 atoms, 600 k-points, bands at 504 k-points, spin-polarised): 34 s on 16 vCPUs (AMD EPYC).", "BoltzTraP2, band interpolation and Boltzmann transport for one spin (10 atoms, 6 bands, 240 irreducible k-points): 2 s on 16 vCPUs (AMD EPYC).", "r²SCAN single point (10 atoms, 320 k-points, spin-polarised): 46 s on 4 vCPUs (AMD EPYC).", "r²SCAN single point, 7 runs (20 atoms, 160 k-points, spin-polarised): 22 to 81 s each on 16 vCPUs (AMD EPYC), summing to 5.9 min.", "r²SCAN relaxation, with its SCF unconverged (20 atoms, 128 k-points, spin-polarised): 7.8 min on 16 vCPUs (Intel Xeon).", "r²SCAN relaxation (20 atoms, 128 k-points, spin-polarised, 2 steps): 20 min on 16 vCPUs (Intel Xeon).", "r²SCAN single point (20 atoms, 160 k-points, spin-polarised): 98 s on 4 vCPUs (Intel Xeon).", "Together these used 9.4 vCPU-hours."]}}